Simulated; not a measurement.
{"material": "amorphous SiO₂/largely crystalline HfO₂ with an oxide layer of 75% Ti and 25% Ga", "family": "dipole layers between amorphous silica and largely crystalline hafnia", "design": {"dopant": "Ga", "codopant": "Ti", "share": 75}, "added_cations_1e14_per_cm2": {"Ga": 1.81, "Ti": 5.44}, "method": "Learned potentials made this structure. NEP89 quenched the two films, and PET-MAD relaxed them, and then, with every mass set to 25 u, melted the middle of the stack at 5000 K, held it at 3200 K for 4.5 ps, cooled it to 1400 K in 9 ps and then to 100 K, and relaxed it. r²SCAN at 500 eV (PAW, Γ point, dipole correction) then relaxed it for up to 12 steps, towards 0.12 eV/Å. Atoms tagged 0 stayed where the potentials put them, and those tagged 2 moved as one body. The undoped stacks' and crystalline oxides' values were calculated beforehand in the DFT code, with the same PAW files. A threshold shift is the vacuum step of a blank, which is the same stack with a layer of HfO₂, less this stack's.", "check_against_measurements": "This method missed its check: for six elements, differences between mean shifts were 0.32 V off, where 0.25 was allowed and predicting no change gives 0.44. That supports a large change's direction, and not its size. The other quantities are unchecked. No measured shift was compared for Ga. Measured with Ti alone, in other stacks: about +0.25 V for 1 nm of its oxide (Maeng et al., Applied Physics Letters 96, 082905, 2010).", "limits": "There is no silicon channel, gate metal or fixed charge, and the layer was put at the interface by hand. The potentials have no explicit long-range electrostatics. PET-MAD's energies favour large dipoles more than r²SCAN's do, so it probably exaggerates differences between layers. The slab's free faces can set its gap. The melt's height is fixed by an assumed volume for each oxide, which the added thickness mostly repeats.", "note": "This is one small glass. Its step scatters from glass to glass by 0.6 to 1.2 V, depending on the layer, so only the mean of many is a prediction. A state's shares are as the DFT code divides it among the atoms, and another division would give other shares.", "zero_of_the_shifts": "The blank only adds HfO₂ to HfO₂, which should shift nothing, yet its vacuum step lies 0.26 ± 0.05 V from that of the stack with no layer, for an unknown cause. So the zero of these shifts is unsure by about that much, and those from the blank were mostly more negative than the measured ones.", "threshold_shift_of_all_cells_V": {"mean": 0.003, "standard_error": 0.065, "cells": 126, "mean_from_the_stack_with_no_layer": 0.259}, "r2SCAN": {"vacuum_step_hafnia_less_silica_eV": -1.338, "slab_gap_eV": 2.81, "highest_filled_state_shares": {"O": 0.94, "Si": 0.0, "Hf": 0.03, "Ti": 0.03, "Ga": 0.0}, "lowest_empty_state_shares": {"O": 0.19, "Si": 0.0, "Hf": 0.03, "Ti": 0.77, "Ga": 0.0}, "threshold_shift_V": -0.661, "largest_force_left_eV_per_angstrom": 0.119, "dopants": {"Ga": {"effective_coordination_number": 3.78, "oxygen_bond_angstrom": 1.819, "share_of_its_oxygens_on_Si": 0.0, "share_of_its_oxygens_on_Hf": 0.62}, "Ti": {"effective_coordination_number": 4.41, "oxygen_bond_angstrom": 1.876, "share_of_its_oxygens_on_Si": 0.08, "share_of_its_oxygens_on_Hf": 0.67}}, "Si_O_Si_bridges": 47, "oxygens_on_one_Si": 2, "O_O_bonds": 0}, "HSE06_on_that_structure": {"vacuum_step_hafnia_less_silica_eV": -1.405, "slab_gap_eV": 4.107}, "structure_from_the_learned_potentials": {"cell_angstrom": [10.5, 10.5, 29.0], "elements": "O O O O Si O O Si O O O Si O O Si O O Si O O O O O O O O O O Si O Si O Si O O Si O Si O O O O Si O Si O O Si O O Si Si Si O O Si O O O O O Si Si O Si Si O Si Si Si O O O O O O O O O O O Hf Hf O Hf Hf O O O O O O O O O O O O O Hf O Hf O Hf O O O Hf O O O O Hf O O O O O Hf O Hf O Hf Hf Hf Hf Hf Hf Hf Hf O O O Hf Hf O O Hf O O O Hf O Hf O O Ti Ti O O O O O Ti Ga O O Ga O O O Ti O O Ti Ti O", "tags": "10111101010011110011001101001001100010001001010101010111000000010100100111211111222121211122212122222212121112221111221211211111212212222222111211111111111111111111111", "positions_angstrom": [[0.989, 1.875, 9.955], [8.316, 8.392, 5.481], [4.824, 3.925, 11.722], [1.424, 0.35, 12.097], [1.17, 1.923, 11.565], [8.759, 4.762, 12.279], [6.318, 6.711, 5.303], [4.039, 2.5, 11.587], [1.421, 1.264, 5.557], [6.672, 0.575, 10.205], [6.534, 1.057, 5.982], [5.37, 5.598, 5.994], [4.7, 9.368, 10.365], [4.417, 5.05, 9.521], [8.943, 8.759, 11.379], [10.366, 2.616, 12.195], [9.181, 1.003, 5.623], [1.27, 0.757, 8.854], [8.796, 10.326, 11.78], [7.832, 2.3, 11.77], [0.269, 9.429, 5.758], [5.67, 9.144, 5.79], [8.258, 7.49, 12.158], [3.346, 7.432, 9.197], [2.613, 5.385, 7.598], [6.706, 5.594, 10.96], [7.86, 4.992, 8.159], [8.038, 2.604, 7.34], [5.117, 5.331, 10.953], [3.978, 0.631, 5.758], [2.709, 4.539, 6.214], [9.142, 6.173, 10.105], [3.828, 8.024, 10.645], [3.137, 3.019, 6.511], [5.168, 0.045, 8.055], [8.206, 8.943, 8.382], [1.357, 9.855, 9.649], [0.126, 0.5, 6.14], [1.202, 4.577, 5.621], [2.591, 0.856, 7.927], [2.463, 2.847, 11.768], [9.595, 8.329, 7.803], [6.825, 8.054, 6.064], [4.517, 6.78, 11.45], [2.78, 1.459, 6.426], [4.299, 1.576, 10.23], [8.992, 4.563, 5.819], [8.186, 6.035, 11.429], [10.44, 6.802, 5.829], [5.426, 0.682, 17.88], [10.389, 5.257, 6.302], [1.329, 9.433, 11.21], [3.793, 6.082, 8.438], [0.029, 8.534, 11.467], [9.308, 3.627, 9.961], [7.456, 0.735, 11.616], [3.939, 5.173, 5.326], [8.042, 10.459, 7.816], [7.034, 8.044, 7.693], [0.086, 0.824, 7.753], [4.993, 6.322, 7.395], [9.786, 8.22, 6.188], [7.77, 4.099, 6.809], [8.198, 8.757, 9.946], [9.235, 4.966, 9.028], [5.165, 0.276, 9.675], [6.305, 4.276, 6.151], [5.329, 0.082, 6.432], [9.061, 3.334, 11.55], [7.97, 1.132, 6.704], [10.423, 5.112, 7.936], [2.572, 8.486, 11.542], [8.245, 2.916, 16.321], [7.852, 1.761, 18.48], [5.713, 7.064, 23.643], [9.799, 6.969, 20.07], [4.626, 3.494, 20.051], [7.19, 10.369, 19.848], [4.569, 10.488, 20.043], [3.511, 7.178, 16.082], [8.476, 1.813, 21.881], [1.756, 8.81, 23.269], [4.342, 0.061, 22.17], [0.721, 7.098, 16.177], [9.589, 3.563, 22.17], [6.058, 5.354, 19.584], [5.754, 5.308, 21.687], [8.812, 8.217, 15.468], [2.655, 1.905, 18.066], [7.171, 7.136, 19.904], [8.155, 7.059, 23.695], [2.903, 0.061, 23.694], [3.226, 5.311, 21.882], [6.577, 0.095, 12.795], [0.462, 7.063, 23.641], [2.145, 5.197, 17.809], [5.713, 3.56, 23.645], [0.505, 8.809, 21.684], [2.903, 3.56, 23.697], [1.755, 5.31, 23.269], [8.154, 0.06, 23.694], [7.008, 8.81, 23.271], [9.838, 8.496, 18.134], [1.756, 1.809, 23.27], [1.861, 6.988, 19.735], [0.504, 5.311, 21.683], [9.937, 0.104, 19.886], [0.804, 8.826, 19.574], [4.584, 7.182, 19.977], [3.226, 1.812, 21.881], [8.478, 8.81, 21.88], [8.475, 5.312, 21.879], [8.635, 10.35, 18.297], [10.404, 2.48, 17.939], [9.972, 5.394, 18.048], [4.651, 5.455, 18.145], [8.154, 3.562, 23.697], [5.754, 1.803, 21.687], [3.321, 7.05, 18.208], [0.503, 1.802, 21.685], [3.585, 3.684, 18.354], [2.003, 3.633, 19.829], [7.006, 1.809, 23.271], [5.912, 8.852, 19.506], [3.395, 0.015, 18.248], [0.792, 5.272, 19.628], [0.953, 1.897, 19.572], [8.607, 3.685, 18.374], [4.34, 3.562, 22.174], [6.106, 1.754, 19.57], [2.903, 7.06, 23.695], [5.754, 8.809, 21.687], [1.916, 0.108, 19.739], [9.592, 0.062, 22.168], [7.006, 5.311, 23.272], [3.226, 8.811, 21.88], [0.463, 3.563, 23.639], [4.341, 7.063, 22.17], [5.713, 0.062, 23.643], [0.462, 0.061, 23.641], [2.148, 8.808, 18.076], [10.165, 2.132, 15.989], [9.884, 3.619, 20.059], [9.592, 7.062, 22.168], [3.686, 9.661, 13.941], [4.354, 1.553, 12.841], [10.414, 8.686, 16.088], [5.188, 0.338, 13.882], [0.864, 9.234, 14.57], [7.654, 0.266, 16.438], [0.408, 3.908, 15.623], [5.614, 1.564, 15.152], [5.537, 3.042, 17.705], [4.079, 8.769, 15.743], [7.305, 9.014, 16.019], [1.07, 1.502, 14.655], [4.634, 8.706, 17.784], [0.697, 5.369, 16.541], [2.997, 10.314, 16.178], [7.544, 5.497, 18.096], [10.206, 0.102, 16.784], [2.018, 0.026, 14.509], [5.784, 9.069, 15.095], [7.392, 8.565, 17.905], [6.553, 1.837, 16.635], [8.547, 7.011, 18.648], [7.163, 3.657, 19.848]]}, "structure_after_r2SCAN": {"cell_angstrom": [10.5, 10.5, 29.0], "elements": "O O O O Si O O Si O O O Si O O Si O O Si O O O O O O O O O O Si O Si O Si O O Si O Si O O O O Si O Si O O Si O O Si Si Si O O Si O O O O O Si Si O Si Si O Si Si Si O O O O O O O O O O O Hf Hf O Hf Hf O O O O O O O O O O O O O Hf O Hf O Hf O O O Hf O O O O Hf O O O O O Hf O Hf O Hf Hf Hf Hf Hf Hf Hf Hf O O O Hf Hf O O Hf O O O Hf O Hf O O Ti Ti O O O O O Ti Ga O O Ga O O O Ti O O Ti Ti O", "tags": "10111101010011110011001101001001100010001001010101010111000000010100100111211111222121211122212122222212121112221111221211211111212212222222111211111111111111111111111", "positions_angstrom": [[0.98, 1.908, 9.916], [8.316, 8.392, 5.481], [4.853, 3.96, 11.713], [1.396, 0.44, 12.097], [1.177, 1.991, 11.518], [8.741, 4.778, 12.278], [6.318, 6.711, 5.303], [4.042, 2.552, 11.565], [1.421, 1.264, 5.557], [6.639, 0.563, 10.308], [6.534, 1.057, 5.982], [5.37, 5.598, 5.994], [4.677, 9.38, 10.349], [4.422, 5.064, 9.522], [8.93, 8.79, 11.413], [10.387, 2.684, 12.17], [9.181, 1.003, 5.623], [1.27, 0.757, 8.854], [8.7, 10.312, 11.894], [7.838, 2.313, 11.824], [0.269, 9.429, 5.758], [5.67, 9.144, 5.79], [8.264, 7.496, 12.158], [3.332, 7.43, 9.201], [2.613, 5.385, 7.598], [6.711, 5.639, 10.929], [7.86, 4.992, 8.159], [8.038, 2.604, 7.34], [5.126, 5.366, 10.947], [3.978, 0.631, 5.758], [2.709, 4.539, 6.214], [9.156, 6.179, 10.1], [3.804, 8.046, 10.644], [3.137, 3.019, 6.511], [5.168, 0.045, 8.055], [8.206, 8.943, 8.382], [1.356, 9.877, 9.677], [0.126, 0.5, 6.14], [1.202, 4.577, 5.621], [2.591, 0.856, 7.927], [2.467, 2.923, 11.697], [9.595, 8.329, 7.803], [6.825, 8.054, 6.064], [4.514, 6.81, 11.445], [2.78, 1.459, 6.426], [4.297, 1.599, 10.226], [8.992, 4.563, 5.819], [8.192, 6.051, 11.418], [10.44, 6.802, 5.829], [5.148, 1.068, 18.116], [10.389, 5.257, 6.302], [1.332, 9.501, 11.254], [3.793, 6.082, 8.438], [0.023, 8.62, 11.532], [9.276, 3.63, 9.96], [7.39, 0.759, 11.738], [3.939, 5.173, 5.326], [8.042, 10.459, 7.816], [7.034, 8.044, 7.693], [0.086, 0.824, 7.753], [4.993, 6.322, 7.395], [9.786, 8.22, 6.188], [7.77, 4.099, 6.809], [8.239, 8.797, 9.952], [9.235, 4.966, 9.028], [5.162, 0.288, 9.685], [6.305, 4.276, 6.151], [5.329, 0.082, 6.432], [9.048, 3.351, 11.552], [7.97, 1.132, 6.704], [10.423, 5.112, 7.936], [2.576, 8.541, 11.568], [8.024, 3.215, 16.53], [7.584, 2.091, 18.682], [5.474, 7.398, 23.878], [9.554, 7.29, 20.302], [4.398, 3.798, 20.256], [6.952, 10.69, 20.061], [4.341, 10.808, 20.276], [3.275, 7.514, 16.325], [8.236, 2.147, 22.115], [1.516, 9.144, 23.504], [4.102, 0.395, 22.405], [0.527, 7.46, 16.487], [9.35, 3.897, 22.404], [5.824, 5.676, 19.818], [5.514, 5.642, 21.922], [8.597, 8.526, 15.716], [2.404, 2.24, 18.29], [6.934, 7.458, 20.158], [7.916, 7.393, 23.93], [2.664, 0.395, 23.928], [2.987, 5.645, 22.116], [6.524, 0.251, 12.991], [0.223, 7.397, 23.876], [1.908, 5.526, 18.034], [5.474, 3.894, 23.879], [0.266, 9.143, 21.919], [2.664, 3.894, 23.932], [1.516, 5.644, 23.504], [7.915, 0.394, 23.928], [6.768, 9.144, 23.505], [9.6, 8.849, 18.386], [1.516, 2.142, 23.504], [1.608, 7.317, 19.955], [0.264, 5.645, 21.918], [9.702, 0.453, 20.11], [0.57, 9.178, 19.817], [4.334, 7.531, 20.215], [2.987, 2.146, 22.115], [8.238, 9.144, 22.115], [8.236, 5.646, 22.114], [8.388, 10.684, 18.525], [10.169, 2.792, 18.156], [9.733, 5.719, 18.265], [4.403, 5.796, 18.41], [7.915, 3.896, 23.932], [5.514, 2.137, 21.922], [3.07, 7.388, 18.448], [0.264, 2.136, 21.92], [3.35, 4.012, 18.564], [1.772, 3.976, 20.061], [6.767, 2.143, 23.506], [5.671, 9.165, 19.753], [3.155, 0.366, 18.499], [0.55, 5.598, 19.858], [0.715, 2.239, 19.809], [8.368, 4.006, 18.584], [4.101, 3.896, 22.408], [5.868, 2.077, 19.798], [2.664, 7.394, 23.929], [5.515, 9.142, 21.922], [1.686, 0.459, 19.998], [9.352, 0.396, 22.403], [6.767, 5.644, 23.506], [2.987, 9.145, 22.115], [0.224, 3.897, 23.874], [4.102, 7.397, 22.405], [5.474, 0.396, 23.878], [0.223, 0.395, 23.876], [1.924, 9.16, 18.346], [9.958, 2.468, 16.195], [9.641, 3.945, 20.277], [9.352, 7.395, 22.403], [3.491, 9.968, 14.184], [4.314, 1.66, 12.86], [10.194, 9.032, 16.314], [5.078, 0.533, 14.04], [0.638, 9.554, 14.779], [7.372, 0.561, 16.701], [0.166, 4.254, 15.857], [5.403, 1.775, 15.314], [5.291, 3.415, 17.827], [3.878, 9.09, 15.994], [7.085, 9.313, 16.255], [0.888, 1.817, 14.871], [4.406, 9.051, 18.016], [0.468, 5.717, 16.774], [2.754, 10.617, 16.424], [7.302, 5.827, 18.338], [9.946, 0.426, 16.984], [1.825, 0.324, 14.764], [5.59, 9.325, 15.292], [7.145, 8.863, 18.139], [6.303, 2.176, 16.832], [8.306, 7.34, 18.891], [6.918, 3.977, 20.053]]}, "run_times": ["melt and quench of 2 cells with the learned potential PET-MAD, 64 runs (167 atoms): 2,525 to 5,817 s each on 4 vCPUs (AMD EPYC, Intel Xeon).", "r²SCAN relaxation, 128 runs (167 atoms): 104 to 1,191 s each on 16 vCPUs (AMD EPYC, Intel Xeon).", "HSE06 single point, 4 runs (167 atoms): 773 to 1,158 s each on 16 vCPUs (Intel Xeon)."]}